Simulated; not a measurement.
{"formula": "Ca2InNbO6", "space_group": "P2_1/c", "property": "refractive index and optical absorption", "method": {"name": "r²SCAN by independent particles, moved to HSE06's gap, without excitons, local fields, phonons or spin–orbit coupling", "program": "dft", "known_error": "In our tests on 54 crystals with direct gaps over 1.2 eV, it missed the refractive index measured below the gap by 3% on average, while Abbe numbers were about a quarter too high, and absorption near the edge was often only half the measured."}, "notes": ["The onsets share the error of HSE06's gap. In our tests on 35 oxides of early transition metals to which it gave over 4 eV, HSE06's gap was always wider than the measured one, mostly an edge of absorption, by 1.0 eV on average.", "Coordinates of k are in the reciprocal axes of the conventional cell.", "The remaining notes are on the crystal's structure and ground state.", "In a wide-gap oxide of Ti, V, Nb, Ta, Mo or W, the gap in r²SCAN is typically 0 to 15% below the measured edge of absorption, by our tests."], "structure": {"cell": {"a": 5.512, "b": 5.722, "c": 9.634, "beta": 124.74}, "sites": [["Ca", "4e", 0.2327, 0.0552, 0.7473], ["In", "2a", 0, 0, 0], ["Nb", "2d", 0.5, 0, 0.5], ["O", "4e", 0.1564, 0.1897, 0.4486], ["O", "4e", 0.2547, 0.7123, 0.4403], ["O", "4e", 0.3669, 0.0407, 0.2609]], "relaxed_in": "r²SCAN", "starting_structure": "a calculated one from the Open Quantum Materials Database"}, "values": {"refractive_index_at_long_wavelengths": 2.04, "electronic_permittivity": 4.15, "refractive_index_at_589_nm": 2.09, "refractive_index_at_589_nm_by_polarisation": {"at 9° from c": 2.07, "nearly perpendicular to the bc plane": 2.09, "along b": 2.09}, "birefringence_at_long_wavelengths": 0.02, "birefringence_at_589_nm": 0.023, "abbe_number": 31, "onset_of_direct_absorption_at_1_per_μm_eV": 5.35, "onset_above_band_gap_eV": 0.27, "onset_of_direct_absorption_at_10_per_μm_eV": 5.47, "direct_absorption_at_589_nm_per_μm": 0, "efficiency_of_an_ideal_solar_cell_0.5_μm_thick_by_direct_absorption_percent": 0.0}, "ground_state": {"method": "r²SCAN", "program": "dft", "energy_above_hull_meV_per_atom": 0, "magnetic_order": "none"}, "notes_on_the_results": {"notes": ["Every transition is moved up by 1.04 eV, which makes the least direct gap 5.28 eV, as in HSE06. The band gap in HSE06 is 5.08 eV, and without phonons nothing is absorbed between the two.", "The transition across r²SCAN's least direct gap, at a point near k = (0.06, 0, −0.13), is weak: its Kane energy 2|p|²/m is 0.03 eV, as a mean over polarisations. The first transition at that point whose mean Kane energy is 1 eV or more lies 0.38 eV higher.", "The polarisations' onsets lie close together: their spread, from where one reaches 1 per μm to where all do, is 0.04 eV.", "Up to 12 eV, the mean ε₂, smoothed, has peaks of 6.5 at 6.2 eV, 4.5 at 7.7 eV and 4.9 at 10.8 eV."]}, "run_times": {"this_property": ["HSE06 single point with band energies (20 atoms, 24 k-points, bands at 7 k-points): 28 s on 16 vCPUs (AMD EPYC).", "r²SCAN single point with independent-particle optics, 2 runs (20 atoms, 72 k-points): 24 s (1 k-point for the optics, 64 empty bands) and 6.6 min (86 empty bands) on 4 vCPUs (AMD EPYC).", "Together these used 35 vCPU-minutes."]}}